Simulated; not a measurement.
{"formula": "MgIrCl6", "space_group": "C2", "property": "magnetic moments under pressure", "method": {"name": "r²SCAN+rVV10, from cells of slightly less and more volume with the shape and atoms relaxed, at 0 K", "program": "The DFT code (and the DFT code for the ground state's spin–orbit coupling)", "known_error": "In our tests of r²SCAN on three strongly magnetic metals, the net moment's fall with pressure was within 12% of the measured one in two of them, but three times too small in YFe₂, and in 29 crystals whose d ln m/d ln V was 1 or more, another meta-GGA found no magnetic order in half, and typically differed by a factor of two in the rest."}, "notes": ["Its molecules, chains or layers are only weakly bound to one another, so the modulus, and any slope per GPa, is rough.", "The remaining notes are on the crystal's structure and ground state.", "The ground state's two gaps alone don't show whether spin–orbit coupling has inverted the bands.", "Without a U, r²SCAN+rVV10 can turn an insulating oxide or halide with moments into a metal.", "The magnetic orders were compared without spin–orbit coupling, which is strong on Ir, and can change which is lowest.", "r²SCAN+rVV10 can give a metal moments that are too large, or that the real one lacks, and can choose the wrong order."], "caution": "Some of these results are doubtful; see the notes after them.", "values": {"log_moment_slope_with_log_volume": null, "hydrostatic_bulk_modulus_GPa": 20.7}, "structure": {"cell": {"a": 6.1, "b": 10.584, "c": 6.014, "beta": 109.66}, "sites": [["Mg", "2a", 0, 0, 0], ["Ir", "2a", 0, 0.3318, 0], ["Cl", "4c", 0.2288, 0.1751, 0.2405], ["Cl", "4c", 0.2341, 0.3345, 0.7653], ["Cl", "4c", 0.2383, 0.4862, 0.2385]], "relaxed_in": "r²SCAN+rVV10", "starting_structure": "a guess, made by putting other elements into another crystal's structure, and relaxing or resizing it with learned potentials"}, "ground_state": {"method": "r²SCAN+rVV10", "program": "The DFT code, and the DFT code for spin–orbit coupling, in r²SCAN's locally collinear form", "energy_above_hull_meV_per_atom": 0, "magnetic_order": "ferromagnetic", "kind_of_order_is_decided_in_this_method": false}, "notes_on_the_results": {"notes": ["With 2% less and more volume (steps of 0.02 in ln V), and the shape and atoms relaxed, in the same magnetic order, the pressure changes by +0.45 and −0.38 GPa, which is a bulk modulus of 20.7 GPa. Each 1% of volume changes a by 0.22%, b by 0.24% and c by 0.49%, and the angles too.", "Its elastic constants didn't settle whether the structure is mechanically stable, and these results are for it with its symmetry kept.", "Spin–orbit coupling may invert the bands, and these values, which leave it out, could then be far off.", "The remaining notes are on the crystal's structure and ground state.", "The magnetic order is undecided, since the lowest states are too close to rank with confidence.", "Spin–orbit coupling takes the ground state's largest spin moment from 0.48 to 0.11 μB.", "The run with the coupling has a gap of 0.25 eV, and the ground state has none without it, where one under 0.05 eV counts as none. The spins' common axis was held where it started, and another may be lower in energy.", "With spin–orbit coupling, Ir's spin density can point many ways within each atom, and r²SCAN has no unique form for that. The run with it takes the locally collinear form, which follows the spin's direction at each point. The gap and Ir's spin can depend strongly on that choice, and on the code. The projected form, which is the DFT code's default and takes only the spin along one axis, tends to give narrower gaps, and the multicollinear form wider ones. None is known to be the most accurate."]}, "run_times": {"this_property": ["r²SCAN+rVV10 relaxation in a fixed cell, 9 runs (8 atoms, 8×8×8 k-mesh, spin-polarised): from 41 s (1 step) to 3.1 min (5 steps) on 16 vCPUs (Intel Xeon), summing to 16 min."]}}